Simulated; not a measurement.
{"formula": "K2AgNp2Se6", "space_group": "P-1", "property": "Bader charges", "method": {"name": "r²SCAN+rVV10, with Bader's analysis of the density", "program": "our DFT code", "known_error": "In our tests on over 100 crystals, our DFT code's and VASP's mean charges of an element differed by 0.01 e in the median, and by about 0.3 e at most, in perchlorates, where our DFT code's match a calculation with all the electrons."}, "notes": ["Sites are numbered by element in the order of the structure's list, and are given only where an element's atoms differ by 0.05 e or more.", "A Bader charge is not an oxidation state: in a salt it's usually smaller, and in an alloy it also counts how the atoms share the space.", "Our own script averages the atoms' charges, and gives any maximum of the density on a bond between two like atoms of a non-metal or metalloid to those atoms.", "Electrons between the atoms, as in an electride, count as an atom's unless the density has a maximum there.", "The values leave out spin–orbit coupling.", "The remaining notes are on the crystal's structure and ground state.", "A partly filled 5f shell has several states in r²SCAN, and a calculation can end in one that is up to 0.1 eV per atom above the lowest, with another gap and another ranking of the magnetic orders. An order of the 5f electrons can distort a crystal far more here than it really does: in our tests it strained a cubic one by 3.5%.", "The ground state's moments on neptunium are the spins alone, without the orbital moments that spin–orbit coupling brings. The real moments on neptunium, and their order, may be quite different, or they may vanish.", "r²SCAN+rVV10 can give a metal moments that are too large, or that the real one lacks, and can choose the wrong order."], "caution": "The crystal's structure or ground state is in some doubt; see the notes after the results.", "values": {"mean_charges_e": {"K": 0.81, "Ag": 0.46, "Np": 1.91, "Se": -0.98}, "charges_of_unlike_sites_e": {"Se1": -0.97, "Se2": -0.94, "Se3": -1.03}, "mean_basin_volumes_Å3": {"K": 22.1, "Ag": 20.0, "Np": 20.0, "Se": 36.9}}, "structure": {"cell": {"a": 7.003, "b": 7.029, "c": 8.027, "alpha": 82.35, "beta": 74.17, "gamma": 62.01}, "sites": [["K", "2i", 0.158, 0.6825, 0.5056], ["Ag", "1a", 0, 0, 0], ["Np", "2i", 0.3329, 0.332, 0.9987], ["Se", "2i", 0.0601, 0.3378, 0.7996], ["Se", "2i", 0.2665, 0.9975, 0.1952], ["Se", "2i", 0.4289, 0.6417, 0.7865]], "relaxed_in": "r²SCAN+rVV10", "starting_structure": "a calculated one from the Alexandria database"}, "ground_state": {"method": "r²SCAN+rVV10", "program": "our DFT code", "energy_above_hull_meV_per_atom": 111, "magnetic_order": "antiferromagnetic"}, "notes_on_the_results": {"notes": ["The basins leave out 3% of the cell, where the density is under 0.001 electrons per bohr³.", "The remaining notes are on the crystal's structure and ground state.", "The crystal's relaxation began in space group C2/m with 11 atoms in the primitive cell, and didn't keep that symmetry.", "Against the structure on which the magnetic orders were first compared, the lowest one's relaxation strains the crystal by up to 2.4% and shifts atoms by up to 0.11 Å.", "The ground state's Fermi level lies about 0.1 eV below a gap of about 0.6 eV, with 2 holes between them for every 22 atoms. r²SCAN puts the filled 5f levels of neptunium too high and the empty ones too low, which can close a gap."]}, "run_times": {"this_property": ["Our DFT code, r²SCAN+rVV10 single point with Bader charges, with its SCF unconverged (22 atoms, 140 k-points, spin-polarised): 9.4 min on 16 vCPUs (AMD EPYC).", "Our DFT code, r²SCAN+rVV10 single point with Bader charges (22 atoms, 140 k-points, spin-polarised): 51 min on 32 vCPUs (Intel Xeon).", "Together these used 30 vCPU-hours."]}}